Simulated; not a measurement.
{"formula": "PdBe5", "space_group": "F-43m", "property": "shifts of the vibrations at Γ with pressure", "method": {"name": "harmonic modes at Γ, from force constants by perturbation theory in r²SCAN, in cells with 2% less and more volume, with the shape and atoms relaxed", "program": "The DFT code, with our own scripts for the modes and their slopes", "known_error": "In our only test on a metal, Sb, the slope was nearly twice the measured one, while in 14 insulators without moments, half of 62 measured slopes, all under 10 cm⁻¹ per GPa, were met within 0.4."}, "notes": ["A Grüneisen parameter is −d ln ν/d ln V, and a slope is that times the frequency over the bulk modulus, both at zero pressure and 0 K.", "In our tests on 20 non-magnetic metals in r²SCAN, 1.5 times the k-points along each axis changed the highest line's Grüneisen parameter by 3% or less in 18, and by 10 and 14% in the other two.", "In our tests, two codes' Grüneisen parameters differed by up to 0.15 for lines above 170 cm⁻¹, and mostly by up to 0.4 for those from 90 to 150, and none under 90 was compared.", "The k-points can move a metal's low modes far: in our tests a denser mesh raised one by half in one metal, and made a large imaginary one real in another."], "caution": "Some of these results are doubtful; see the notes after them.", "values": {"highest_mode_slope_cm-1_per_GPa": 7.2, "highest_mode_gruneisen_parameter": 1.25, "least_gruneisen_parameter_of_modes_from_50_cm-1": 1.1, "modes": [{"frequency_cm-1": 283, "symmetry": "T2", "allowed_in": "Raman and infrared", "gruneisen_parameter": 2.12, "slope_cm-1_per_GPa": 4.0, "kinetic_energy_and_motion": "Be 72%, Pd 28%"}, {"frequency_cm-1": 345, "symmetry": "T1", "allowed_in": "neither Raman nor infrared", "gruneisen_parameter": 1.32, "slope_cm-1_per_GPa": 3.0, "kinetic_energy_and_motion": "Be 100%"}, {"frequency_cm-1": 392, "symmetry": "T2", "allowed_in": "Raman and infrared", "gruneisen_parameter": 1.8, "slope_cm-1_per_GPa": 4.7, "kinetic_energy_and_motion": "Be 99%"}, {"frequency_cm-1": 565, "symmetry": "E", "allowed_in": "Raman", "gruneisen_parameter": 1.36, "slope_cm-1_per_GPa": 5.1, "kinetic_energy_and_motion": "Be 100%"}, {"frequency_cm-1": 739, "symmetry": "T2", "allowed_in": "Raman and infrared", "gruneisen_parameter": 1.1, "slope_cm-1_per_GPa": 5.4, "kinetic_energy_and_motion": "Be 100%"}, {"frequency_cm-1": 873, "symmetry": "A1", "allowed_in": "Raman", "gruneisen_parameter": 1.25, "slope_cm-1_per_GPa": 7.2, "kinetic_energy_and_motion": "Be 100%"}], "bulk_modulus_GPa": 152}, "structure": {"cell": {"a": 5.975}, "sites": [["Pd", "4a", 0, 0, 0], ["Be", "4c", 0.25, 0.25, 0.25], ["Be", "16e", 0.6248, 0.6248, 0.6248]], "relaxed_in": "r²SCAN", "starting_structure": "a calculated one from the Materials Project"}, "ground_state": {"method": "r²SCAN", "program": "dft", "energy_above_hull_meV_per_atom": 0, "magnetic_order": "none"}, "notes_on_the_results": {"notes": ["If it's really a metal, free electrons largely hide the infrared lines.", "A separate calculation of its harmonic spectrum, by frozen waves, found no imaginary mode at its own wavevectors."]}, "run_times": {"this_property": ["r²SCAN relaxation in a fixed cell, 3 runs (6 atoms, 12×12×12 k-mesh): from 7 s (1 step) to 11 s (3 steps) on 4 vCPUs (Intel Xeon), summing to 28 s.", "r²SCAN DFPT Γ-point phonons with their ground state, 3 runs (6 atoms, 12×12×12 k-mesh): 25 to 41 s each on 16 vCPUs, summing to 91 s.", "Together these used 26 vCPU-minutes."]}}